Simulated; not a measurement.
{"material": "I4/mmm In(001) on Pnma TiSi(210)", "family": "joints between two conductors", "design": {"substrate": "TiSi", "film": "In", "fit": 1}, "method": "One abrupt interface between two stoichiometric slabs in vacuum, at 0 K, with the film strained to the substrate. Indices are on the axes of each space group's standard setting. Each crystal was relaxed beforehand in r²SCAN+rVV10 in VASP. The learned potential PET-MAD ranked its faces and endings, and with D3 chose the arrangement, and but for magnetic metals and some other magnets set the film's thinning and inner displacements and each slab's far face, which DFT holds as they are. r²SCAN+rVV10 in our DFT code (PAW, 480 eV, dipole correction) relaxed up to 6 Å on each side of the interface, and the same atoms of each slab alone, for up to three pairs of endings. The values are those of the pair with the highest work of separation less the cost of its two cuts, which is the potential's less what the bare slabs gain in DFT.", "check_against_measurements": {"summary": "The works were compared with published values for 30 pairs. The 6 pairs of solid elements, whose values rest on estimated surface energies, were 0.27 J/m² off (root mean square), but the 24 of a metal on a carbide, nitride or boride, mostly measured as liquid drops and then raised by 28% (the median by which the solid metals' calculated surface energies exceed their liquids' measured surface tensions), were 1.3 J/m² too high on average, and their differences hardly beat predicting none (1.15 against 1.26 J/m²). The work functions of 41 faces, nearly all of elements, were 0.31 eV off, and 0.11 eV too low on average. Works between other compounds, and the distance, are unchecked. About a fifth of the library was added after this comparison: most of its magnets, ordered alloys and semimetals, every crystal of over 24 atoms, and those with Pr, Nd or a noble gas.", "properties": {"work of separation": {"bar": "missed, with an error in a change of 1.18 J/m², against a bar of 0.45 and 1.44 for predicting no change", "least_change_taken_as_resolved": "1.45 J/m²"}, "contact potential": {"bar": "missed, with an error in a change of 0.41 eV, against a bar of 0.30 and 0.82 for predicting no change", "least_change_taken_as_resolved": "0.45 eV"}}}, "warnings": ["Nothing tests how far the two crystals would react in time, or whether this interface could be grown. Other faces, endings or oxygen contents can give very different values."], "caution": "Some of these results are doubtful; see the notes after them.", "substrate": {"formula": "TiSi", "space_group": "Pnma", "face": "(210)", "cells_in_the_ending": 1, "outer_planes_before_relaxing": "Ti₂Si₂, Ti₂Si₂ at 0.7 Å, Ti₂Si₂ at 2.5 Å", "on_the_relaxed_bare_face": "each element's outermost atom lies at a depth of 0.0 Å for Si and 0.4 Å for Ti", "bare_work_function_eV": 4.48}, "film": {"formula": "In", "space_group": "I4/mmm", "face": "(001)", "cells_in_the_ending": 1, "outer_planes_before_relaxing": "In, In at 2.4 Å", "note": "The lattice lengths are the unstrained crystal's, and the bare levels the strained film's.", "bare_work_function_eV": 4.0}, "fit": "9 cells of In(001) on 2 of TiSi(210), with [010] along [1-20], in 97.2 Å² and 125 atoms; the film is strained by +0.6% and −1.8% in the plane and +1.8% along its normal", "values": {"work_of_separation_J_per_m2": 1.46, "shortest_distance_across_A": 2.71, "contact_potential_eV": -0.48}, "standard_errors": {}, "definitions": {"work_of_separation_J_per_m2": "The energy to part the interface into two relaxed slabs, with the film still strained.", "shortest_distance_across_A": "The shortest distance between an atom of the substrate and one of the film.", "contact_potential_eV": "The film's work function less the substrate's, on the bare faces that join."}, "search": ["the learned potential PET-MAD, with D3's dispersion, relaxed 32 placings, and has a work of separation of 1.66 J/m² for this one", "TiSi ends, before relaxing and in one cell of its face, in Ti₂Si₂, Ti₂Si₂ at 0.7 Å, Ti₂Si₂ at 2.5 Å"], "other_endings": [], "bonding": "shortest distance across 2.71 Å (In–Si, the film's atom first); contacts within 1.17 times their covalent radii and 0.7 Å of both atoms' shortest: In–Si 7.2 per nm² at 2.71–2.95 Å, In–Ti 19.6 per nm² at 2.76–3.42 Å", "structure": {"cell_A": [[0.0, 9.74, 0.0], [-9.976, 0.0, 0.0], [0.0, 0.0, 35.84]], "symbols": "Si Si Ti Ti Ti Ti Si Si Si Si Ti Ti Ti Ti Si Si Si Si Ti Ti Ti Ti Si Si Si Si Ti Ti Ti Ti Si Si Si Si Ti Ti Ti Ti Si Si Si Si Ti Ti Ti Ti Si Si Si Si Ti Ti Ti Ti Si Si Si Si Ti Ti Ti Ti Si Si Si Si Ti Ti Ti Ti Si Si Si Si Ti Ti Ti Ti Si Si In In In In In In In In In In In In In In In In In In In In In In In In In In In In In In In In In In In In In In In In In In In In In", "substrate_atoms": 80, "positions_from_the_learned_potential_A": [[-3.23, 6.54, 6.81], [-4.25, 1.67, 6.81], [-4.38, 8.9, 7.25], [-3.11, 4.03, 7.25], [-0.65, 6.01, 7.67], [-1.85, 1.14, 7.67], [-1.83, 8.3, 7.52], [-0.66, 3.43, 7.52], [-3.16, 9.21, 9.39], [-4.33, 4.34, 9.39], [-4.33, 1.78, 9.48], [-3.15, 6.65, 9.48], [-0.62, 8.62, 9.99], [-1.88, 3.75, 9.99], [-1.75, 1.2, 10.17], [-0.75, 6.07, 10.17], [-3.22, 2.12, 11.78], [-4.27, 6.99, 11.78], [-4.35, 4.42, 11.93], [-3.13, 9.29, 11.93], [-0.64, 1.55, 12.42], [-1.85, 6.42, 12.42], [-1.78, 3.85, 12.55], [-0.72, 8.72, 12.56], [-3.23, 4.78, 14.2], [-4.25, 9.64, 14.2], [-4.37, 7.08, 14.33], [-3.13, 2.22, 14.35], [-0.65, 4.2, 14.84], [-1.85, 9.07, 14.85], [-1.79, 6.51, 14.96], [-0.71, 1.64, 14.95], [-3.2, 7.45, 16.65], [-4.31, 2.54, 16.74], [-4.37, 9.74, 16.74], [-3.16, 4.87, 16.73], [-0.62, 6.83, 17.18], [-1.87, 1.95, 17.16], [-1.74, 9.16, 17.47], [-0.75, 4.3, 17.46], [-8.22, 6.54, 6.81], [-9.24, 1.67, 6.81], [-9.36, 8.9, 7.25], [-8.1, 4.03, 7.25], [-5.64, 6.01, 7.67], [-6.84, 1.14, 7.67], [-6.82, 8.3, 7.52], [-5.65, 3.43, 7.52], [-8.14, 9.21, 9.39], [-9.32, 4.34, 9.39], [-9.32, 1.78, 9.48], [-8.14, 6.65, 9.48], [-5.6, 8.62, 9.99], [-6.87, 3.75, 9.99], [-6.73, 1.2, 10.17], [-5.74, 6.07, 10.17], [-8.2, 2.12, 11.78], [-9.25, 6.99, 11.78], [-9.34, 4.42, 11.93], [-8.12, 9.29, 11.93], [-5.63, 1.55, 12.42], [-6.84, 6.42, 12.42], [-6.76, 3.86, 12.56], [-5.71, 8.72, 12.55], [-8.22, 4.78, 14.2], [-9.24, 9.64, 14.2], [-9.34, 7.09, 14.36], [-8.1, 2.22, 14.33], [-5.63, 4.19, 14.85], [-6.83, 9.05, 14.84], [-6.79, 6.5, 14.98], [-5.67, 1.63, 14.95], [-8.16, 7.43, 16.76], [-9.29, 2.6, 16.63], [-9.33, 0.01, 16.73], [-8.13, 4.89, 16.74], [-5.61, 6.85, 17.18], [-6.89, 2.01, 17.09], [-6.82, 9.26, 17.45], [-5.71, 4.31, 17.48], [-9.53, 5.48, 29.03], [-7.87, 7.09, 26.65], [-9.53, 5.48, 24.29], [-7.95, 6.96, 22.08], [-9.54, 5.38, 19.69], [-9.53, 8.72, 29.03], [-7.87, 0.6, 26.65], [-9.53, 8.73, 24.29], [-7.71, 0.21, 21.6], [-9.56, 8.5, 19.45], [-9.53, 2.23, 29.03], [-7.87, 3.85, 26.65], [-9.53, 2.23, 24.29], [-8.03, 3.52, 21.85], [-9.41, 1.97, 19.29], [-6.21, 5.48, 29.03], [-4.55, 7.09, 26.65], [-6.21, 5.48, 24.29], [-4.46, 7.0, 22.03], [-6.53, 5.64, 19.75], [-6.21, 8.72, 29.03], [-4.55, 0.6, 26.65], [-6.21, 8.73, 24.29], [-4.51, 0.61, 22.11], [-5.4, 8.53, 19.63], [-6.21, 2.23, 29.03], [-4.55, 3.85, 26.65], [-6.21, 2.23, 24.29], [-4.7, 3.91, 21.85], [-6.07, 2.2, 19.75], [-2.88, 5.48, 29.03], [-1.22, 7.09, 26.65], [-2.88, 5.48, 24.29], [-1.26, 7.18, 21.83], [-2.9, 6.57, 19.26], [-2.88, 8.72, 29.03], [-1.22, 0.6, 26.65], [-2.88, 8.73, 24.29], [-0.99, 0.62, 21.86], [-2.97, 0.61, 19.58], [-2.88, 2.23, 29.03], [-1.22, 3.85, 26.65], [-2.88, 2.23, 24.29], [-1.27, 3.91, 21.92], [-2.88, 3.56, 19.39]], "relaxed_positions_A": [[-3.23, 6.54, 6.81], [-4.25, 1.67, 6.81], [-4.38, 8.9, 7.25], [-3.11, 4.03, 7.25], [-0.65, 6.01, 7.67], [-1.85, 1.14, 7.67], [-1.83, 8.3, 7.52], [-0.66, 3.43, 7.52], [-3.16, 9.21, 9.39], [-4.33, 4.34, 9.39], [-4.33, 1.78, 9.48], [-3.15, 6.65, 9.48], [-0.62, 8.62, 9.99], [-1.88, 3.75, 9.99], [-1.75, 1.2, 10.17], [-0.75, 6.07, 10.17], [-3.22, 2.12, 11.78], [-4.27, 6.99, 11.78], [-4.35, 4.42, 11.93], [-3.13, 9.29, 11.93], [-0.64, 1.55, 12.42], [-1.85, 6.42, 12.42], [-1.78, 3.86, 12.56], [-0.72, 8.72, 12.57], [-3.22, 4.81, 14.2], [-4.26, 9.67, 14.2], [-4.38, 7.11, 14.35], [-3.12, 2.25, 14.36], [-0.65, 4.25, 14.85], [-1.85, 9.11, 14.84], [-1.8, 6.54, 14.98], [-0.7, 1.67, 14.96], [-3.21, 7.51, 16.65], [-4.3, 2.59, 16.74], [-4.38, 9.78, 16.76], [-3.15, 4.92, 16.74], [-0.63, 6.88, 17.19], [-1.86, 2.0, 17.17], [-1.75, 9.2, 17.47], [-0.75, 4.33, 17.47], [-8.22, 6.54, 6.81], [-9.24, 1.67, 6.81], [-9.36, 8.9, 7.25], [-8.1, 4.03, 7.25], [-5.64, 6.01, 7.67], [-6.84, 1.14, 7.67], [-6.82, 8.3, 7.52], [-5.65, 3.43, 7.52], [-8.14, 9.21, 9.39], [-9.32, 4.34, 9.39], [-9.32, 1.78, 9.48], [-8.14, 6.65, 9.48], [-5.6, 8.62, 9.99], [-6.87, 3.75, 9.99], [-6.73, 1.2, 10.17], [-5.74, 6.07, 10.17], [-8.2, 2.12, 11.78], [-9.25, 6.99, 11.78], [-9.34, 4.42, 11.93], [-8.12, 9.29, 11.93], [-5.63, 1.55, 12.42], [-6.84, 6.42, 12.42], [-6.76, 3.86, 12.57], [-5.71, 8.73, 12.56], [-8.21, 4.81, 14.2], [-9.25, 9.68, 14.2], [-9.35, 7.12, 14.38], [-8.09, 2.24, 14.35], [-5.63, 4.24, 14.86], [-6.84, 9.11, 14.85], [-6.8, 6.55, 14.99], [-5.66, 1.68, 14.96], [-8.16, 7.48, 16.78], [-9.28, 2.65, 16.63], [-9.34, 0.06, 16.75], [-8.11, 4.93, 16.76], [-5.6, 6.9, 17.19], [-6.89, 2.06, 17.09], [-6.83, 9.29, 17.48], [-5.69, 4.34, 17.5], [-9.61, 5.49, 29.13], [-7.94, 7.11, 26.75], [-9.61, 5.49, 24.39], [-7.99, 6.9, 22.14], [-9.54, 5.42, 19.69], [-9.61, 8.73, 29.13], [-7.94, 0.61, 26.75], [-9.61, 8.74, 24.39], [-7.63, 0.14, 21.67], [-9.59, 8.52, 19.47], [-9.61, 2.24, 29.13], [-7.94, 3.86, 26.75], [-9.61, 2.24, 24.39], [-8.15, 3.35, 21.76], [-9.29, 1.87, 19.24], [-6.28, 5.49, 29.13], [-4.62, 7.11, 26.75], [-6.28, 5.49, 24.39], [-4.47, 6.98, 22.03], [-6.59, 5.69, 19.72], [-6.28, 8.73, 29.13], [-4.62, 0.61, 26.75], [-6.28, 8.74, 24.39], [-4.5, 0.58, 22.14], [-5.31, 8.52, 19.6], [-6.28, 2.24, 29.13], [-4.62, 3.86, 26.75], [-6.28, 2.24, 24.39], [-4.84, 3.91, 21.89], [-6.01, 2.12, 19.71], [-2.95, 5.49, 29.13], [-1.29, 7.11, 26.75], [-2.95, 5.49, 24.39], [-1.27, 7.21, 21.9], [-2.89, 6.58, 19.26], [-2.95, 8.73, 29.13], [-1.29, 0.61, 26.75], [-2.95, 8.74, 24.39], [-1.09, 0.66, 21.85], [-3.03, 0.7, 19.52], [-2.95, 2.24, 29.13], [-1.29, 3.86, 26.75], [-2.95, 2.24, 24.39], [-1.34, 4.01, 21.99], [-2.84, 3.61, 19.42]], "largest_force_eV_per_A": 0.029}, "notes_on_the_results": {"warnings": ["The joined cell has rearranged, moving an atom of In in In by 1.7 Å, and another search could end elsewhere.", "The calculated cell of In differs in shape from its measured one by over 5%, so the fit and the strains may not be the real crystal's."]}, "run_times": ["structure search with the learned potential PET-MAD and D3 (125 atoms): 179 s on 16 vCPUs (AMD EPYC).", "r²SCAN+rVV10 relaxation of a slab in our DFT code, 3 runs (45 to 125 atoms): 42 to 151 s each on 16 vCPUs (AMD EPYC).", "r²SCAN+rVV10 single point of a slab in our DFT code, 3 runs (45 to 125 atoms): 29 to 331 s each on 16 vCPUs (AMD EPYC)."]}